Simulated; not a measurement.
{"formula": "Ca2Mn(BO3)2", "space_group": "C2/m", "property": "magnetic ground state among collinear orders", "method": {"name": "r²SCAN+U (U = 1.7 eV on Mn)", "program": "dft", "known_error": "On oxides and halides with a U in our tests, it told rightly whether a magnet has a net moment or is an antiferromagnet in 158 of 184, missed measured ordered moments by 0.3 μB on average, and gave an order to 10 of 11 that really have none. Its competing phases and elements may have used one too. Put on one zero, their energies agreed within 0.13 meV per atom in nine of ten, but about one magnetic run in fifty ended in another state."}, "notes": ["The moments are spins alone, and a site's is that within a sphere whose radius is about 0.4 of its atom's shortest bond.", "In our tests on oxides of divalent Mn or Ni, the gap in r²SCAN with a U was mostly too narrow, by up to 1.8 eV."], "caution": "Some of these results are doubtful; see the notes after them.", "values": {"magnetic_order": "antiferromagnetic", "kind_of_order_is_decided_in_this_method": true, "net_moment_μB_per_formula_unit": 0.0, "site_moments_μB": {"Mn": [4.23, -4.23]}, "list_of_orders": [{"order": "the ground state's order (spins opposed in half of the Mn–Mn pairs at 5.08 Å, all at 5.10 Å and all at 6.01 Å)", "energy_meV_per_magnetic_atom": -6.0}, {"order": "spins opposed in half of the Mn–Mn pairs at 5.08 Å, all at 5.10 Å and none at 6.01 Å", "energy_meV_per_magnetic_atom": -5.2}, {"order": "spins opposed in all of the Mn–Mn pairs at 5.08 Å, none at 5.10 Å and all at 6.01 Å", "energy_meV_per_magnetic_atom": -1.8}, {"order": "spins opposed in none of the Mn–Mn pairs at 5.08 Å, none at 5.10 Å and all at 6.01 Å", "energy_meV_per_magnetic_atom": -1.1}, {"order": "parallel spins", "energy_meV_per_magnetic_atom": 0}]}, "structure": {"cell": {"a": 8.79, "b": 5.103, "c": 6.009, "beta": 118.14}, "sites": [["Ca", "4i", 0.2035, 0, 0.6822], ["Mn", "2a", 0, 0, 0], ["B", "4i", 0.4541, 0, 0.2471], ["O", "4i", 0.2789, 0, 0.1333], ["O", "8j", 0.0476, 0.2686, 0.3013]], "relaxed_in": "r²SCAN+U (U = 1.7 eV on Mn)", "starting_structure": "a calculated one from the Open Quantum Materials Database"}, "ground_state": {"method": "r²SCAN+U", "program": "dft", "energy_above_hull_meV_per_atom": 24}, "notes_on_the_results": {"notes": ["By their coarse meshes of k-points, the list's energies can be several meV off.", "Spins are opposed in half of the Mn–Mn pairs at 5.08 Å and in all at 5.10 Å. The spins form alternating (1 1 −1) layers, 3.8 Å apart.", "This is the lowest state found from six collinear starts. The list's distances and energies, per Mn, are from rougher runs with fewer k-points, on the structure relaxed from parallel spins. With the full k-points, and relaxed only where that promised a gain, this state lies 6.1 meV per Mn below parallel spins. Relaxing this order promised next to no gain, so its structure is the one to which the parallel start relaxed. The list leaves out further states, from −1.0 up."]}}